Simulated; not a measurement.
{"formula": "Mn(BH4)2", "space_group": "I4_1/acd", "property": "orbital make-up of the electronic states", "method": {"name": "r²SCAN, with Löwdin's projections of the states", "program": "our DFT code", "known_error": "In our tests on 61 crystals, our DFT code and VASP agreed within 0.05 eV on a centre and 1 point on a share nine times in ten, but another choice of orbitals often changes a share by 10 to 60% of itself, and typically moves a centre by 0.1 eV, or by 0.3 for an early metal's d and 0.7 for a metal's p."}, "notes": ["Our DFT code projects the states on free atoms' orbitals, made orthogonal by Löwdin's method, and our own script averages over energy, so counts and shares are approximate.", "A shell's centre is the mean energy of the middle 80% of its filled states, over all its element's atoms, and its marks are the means around their 10% and 90% points. Its count includes its share of the bonds, so a formally empty shell has one too.", "Energies are from the valence-band top, and states are counted down to −12 eV, or −17 for B 2p. A shell may have gaps between its marks, so its centre is a mean and needn't be a level. Weight in a distant band can pull a mark far out, and the centre too.", "The shares of the highest filled and the lowest empty state are means over any states that are degenerate with them. Those within 0.3 eV can differ, since a flatter band nearby can outweigh that state.", "The rest of the states lies in shells that aren't named, such as most elements' outer s, or in no orbital, as between the atoms. Most metals' empty p shells aren't projected on, so their neighbours' counts and shares take in part of that weight.", "The remaining notes are on the crystal's structure and ground state.", "The measured crystal that matches it was made under high pressure, and may be only metastable at normal pressure.", "r²SCAN can choose the wrong magnetic order, or give one to a crystal that really has none."], "caution": "The crystal's structure or ground state is in some doubt; see the notes after the results.", "structure": {"origin_choice": 2, "cell": {"a": 7.534, "c": 12.436}, "sites": [["Mn", "8b", 0, 0.25, 0.125], ["B", "16e", 0.0352, 0, 0.25], ["H", "32g", 0.0611, 0.0038, 0.8294], ["H", "32g", 0.1197, 0.1184, 0.9954]], "relaxed_in": "r²SCAN", "starting_structure": "a measured one from the Crystallography Open Database"}, "values": {"filled_shells": {"Mn 3d": {"electrons_per_atom": 5.3, "centre_eV": -1.82, "lower_mark_eV": -3.7, "upper_mark_eV": -0.3}, "B 2p": {"electrons_per_atom": 2.8, "centre_eV": -2.77, "lower_mark_eV": -4.1, "upper_mark_eV": -0.7}, "H 1s": {"electrons_per_atom": 1.0, "centre_eV": -4.01, "lower_mark_eV": -8.3, "upper_mark_eV": -1.2}}, "shares_within_0.3_eV_of_the_valence_band_top_percent": {"Mn 3d": 54, "B 2p": 22, "H 1s": 22, "the rest": 2}, "shares_within_0.3_eV_of_the_conduction_band_bottom_percent": {"Mn 3d": 86, "H 1s": 7, "B 2p": 4, "the rest": 4}, "shares_of_the_highest_filled_state_percent": {"Mn 3d": 50, "H 1s": 24, "B 2p": 24, "the rest": 2}, "shares_of_the_lowest_empty_state_percent": {"Mn 3d": 83, "H 1s": 8, "B 2p": 5, "the rest": 4}}, "ground_state": {"method": "r²SCAN", "program": "our DFT code", "energy_above_hull_meV_per_atom": 2, "magnetic_order": "antiferromagnetic"}, "notes_on_the_results": {"notes": ["The remaining notes are on the crystal's structure and ground state.", "Its volume ends 6% smaller than in the measured structure from which it began, which is beyond the usual error.", "Without a U, the gap in r²SCAN of a compound with moments on an open d shell can be several times too narrow."]}, "run_times": {"this_property": ["Our DFT code, r²SCAN single point with density of states (44 atoms, 4×4×4 k-mesh, 9×9×9 k-mesh for the density of states, spin-polarised): 83 s on 16 vCPUs (AMD EPYC)."]}}